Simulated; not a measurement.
{"formula": "CaCN2", "space_group": "Pnma", "property": "Bader charges", "method": {"name": "r²SCAN, with Bader's analysis of the density", "program": "our DFT code", "known_error": "In our tests on over 100 crystals, our DFT code's and VASP's mean charges of an element differed by 0.01 e in the median, and by about 0.3 e at most, in perchlorates, where our DFT code's match a calculation with all the electrons."}, "notes": ["A Bader charge is not an oxidation state: in a salt it's usually smaller, and in an alloy it also counts how the atoms share the space.", "Our own script averages the atoms' charges, and gives any maximum of the density on a bond between two like atoms of a non-metal or metalloid to those atoms.", "The remaining notes are on the crystal's structure and ground state.", "The gap in r²SCAN is typically 20 to 30% too narrow, by our tests."], "structure": {"cell": {"a": 11.816, "b": 3.678, "c": 5.167}, "sites": [["Ca", "4c", 0.1303, 0.25, 0.0939], ["C", "4c", 0.3782, 0.25, 0.0964], ["N", "4c", 0.3236, 0.25, 0.8936], ["N", "4c", 0.4288, 0.25, 0.3036]], "relaxed_in": "r²SCAN", "starting_structure": "a calculated one from the Alexandria database"}, "values": {"mean_charges_e": {"Ca": 1.6, "C": 1.71, "N": -1.66}, "mean_basin_volumes_Å3": {"Ca": 12.4, "C": 6.9, "N": 18.4}}, "ground_state": {"method": "r²SCAN", "program": "our DFT code", "energy_above_hull_meV_per_atom": 9, "magnetic_order": "none"}, "notes_on_the_results": {"notes": ["The remaining notes are on the crystal's structure and ground state.", "The crystal lies 9 meV per atom above another structure of this formula, a measured one (COD 1539973) in space group R-3m."]}, "run_times": {"this_property": ["Our DFT code, r²SCAN single point with Bader charges (16 atoms, 180 k-points): 18 s on 4 vCPUs (AMD EPYC)."]}}